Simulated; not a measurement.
{"formula": "IrAgZn6", "space_group": "Pmm2", "property": "optical response and colour of a metal", "method": {"name": "r²SCAN", "program": "dft", "known_error": "In our tests on 21 metals, its reflectance near 633 nm missed the measured one by 4 percentage points in the median, but by 19 to 28 in copper, TiN and AuAl₂, and in an earlier test by 38 in VN."}, "notes": ["The spectrum is that of independent particles, without local fields or spin–orbit coupling. The free electrons' damping isn't calculated, but taken as 0.1 eV. The transitions between bands are smeared by 0.1 eV, and their lifetimes, which would smooth peaks and dips, are left out.", "A reflectance is a flat surface's at normal incidence, and the colour is that of its mirror reflection in daylight. They and ε are means over polarisations. The film is free-standing and has that mean ε, and the sunlight is AM1.5G. The sphere is far smaller than the wavelength, and a value for a range is a mean over photon energy. The dip is the lowest clear local minimum from 390 to 750 nm, and its place is only rough.", "The lowest plasmon is taken as the first energy at which ε₁ rises through zero with an ε₂ under 2, or under 5 if that zero is sharp. The strongest peak of energy loss can lie far higher. Over 8 eV ε₁ often grazes zero, so the plasmon can be many eV wide, and another zero could have counted. Its energy hasn't been tested against measurement."], "structure": {"cell": {"a": 4.342, "b": 5.371, "c": 4.857}, "sites": [["Ir", "1a", 0, 0, 0], ["Ag", "1d", 0.5, 0.5, 0.3271], ["Zn", "1b", 0, 0.5, -0.0027], ["Zn", "1c", 0.5, 0, 0.3046], ["Zn", "2g", 0, 0.2367, 0.5042], ["Zn", "2h", 0.5, 0.2462, 0.8251]], "relaxed_in": "r²SCAN", "starting_structure": "a calculated one from the Open Quantum Materials Database"}, "values": {"unscreened_plasma_energy_of_free_electrons_eV": 5.92, "least_unscreened_plasma_energy_over_polarisations_eV": 4.34, "polarisation_of_plasmon_and_onset": "along a", "lowest_plasmon_eV": 13.66, "interband_onset_eV": null, "reflectance_percent": {"450 nm": 50, "550 nm": 57, "633 nm": 60, "650 nm": 62}, "permittivity_at_633_nm": {"ε1": -6.3, "ε2": 17}, "dip_in_reflectance": {"wavelength_nm": 460, "reflectance_percent": 49}, "interband_ε2": {"0.5 eV": 65, "0.75 eV": 47, "1 eV": 37, "1.25 eV": 27, "1.5 eV": 25, "2 eV": 16, "3 eV": 16, "5 eV": 6.7}, "plasmonic_quality_−ε1/ε2_at_633_nm": 0.37, "colour_CIELAB": {"L*": 80, "a*": 0, "b*": 7, "C*": 7}, "sunlight_absorbed_by_an_opaque_piece_percent": 35, "daylight_through_a_10_nm_film_percent": 27, "width_of_hyperbolic_range_eV": 0.0, "absorption_of_a_small_sphere_in_water_um2_per_um3": {"400 to 700 nm": 17, "700 to 1350 nm": 4.1}, "mean_interband_ε2_from_800_to_2500_nm": 38}, "ground_state": {"method": "r²SCAN", "program": "dft", "energy_above_hull_meV_per_atom": 49, "magnetic_order": "none"}, "notes_on_the_results": {"notes": ["The free electrons' plasma energy is 5.92 eV (7.7 along a, 4.3 along b and 5.2 along c). The plasmon is given for light polarised along a, where the crystal conducts best. With the transitions between bands, the lowest plasmon lies at 13.66 eV, where that polarisation's ε₁ rises through zero and ε₂, with the free electrons' part, is 1.3.", "For light polarised along a, the ε₂ of the transitions between bands is already over 1 at 0.3 eV, the lowest energy that is looked at, so no onset is given. A clear window, in which it stays under 1 just above the plasmon, is looked for only where the plasmon lies under 5 eV.", "At 633 nm, by axis, ε is −12 + 15i along a, −4.4 + 16i along b and −2.9 + 20i along c. Depending on the polarisation, it reflects 68% along a, 56% along b and 56% along c, a contrast of 11 points by the unrounded values.", "The absorption of a small sphere of it in water has no strong, clear peak between 0.5 and 5 eV, but rises to 78 μm² per μm³ by 5 eV. The sphere's plasmon needs ε₁ near −3.5 and a small ε₂.", "From 2.17 eV to 2.97 eV, ε₁ is negative for one polarisation and positive for another, and that is the widest of several such stretches. But to count as hyperbolic it has to be larger in size than ε₂ in both, and no such range is 0.05 eV wide. Within that stretch it comes nearest at 2.64 eV, where ε is −3.7 + 8.9i along a, 1.3 + 15i along b and 3.1 + 19i along c."]}, "run_times": {"this_property": ["r²SCAN single point with independent-particle optics (8 atoms, 504 k-points, 252-point k-mesh for the optics, 97 bands, k·p interpolation between the k-points): 80 s on 4 vCPUs (AMD EPYC)."]}}